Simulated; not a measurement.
{"formula": "CaNi2Zn4", "space_group": "I4/mmm", "property": "Bader charges", "method": {"name": "r²SCAN, with Bader's analysis of the density", "program": "our DFT code", "known_error": "In our tests on over 100 crystals, our DFT code's and VASP's mean charges of an element differed by 0.01 e in the median, and by about 0.3 e at most, in perchlorates, where our DFT code's match a calculation with all the electrons."}, "notes": ["A Bader charge is not an oxidation state: in a salt it's usually smaller, and in an alloy it also counts how the atoms share the space.", "Our own script averages the atoms' charges, and gives any maximum of the density on a bond between two like atoms of a non-metal or metalloid to those atoms.", "Electrons between the atoms, as in an electride, count as an atom's unless the density has a maximum there."], "values": {"mean_charges_e": {"Ca": 1.3, "Ni": -0.33, "Zn": -0.16}, "mean_basin_volumes_Å3": {"Ca": 12.3, "Ni": 14.4, "Zn": 15.1}}, "structure": {"cell": {"a": 6.372, "c": 4.997}, "sites": [["Ca", "2a", 0, 0, 0], ["Ni", "4d", 0, 0.5, 0.25], ["Zn", "8h", 0.3054, 0.3054, 0]], "relaxed_in": "r²SCAN", "starting_structure": "a calculated one from the Alexandria database"}, "ground_state": {"method": "r²SCAN", "program": "our DFT code", "energy_above_hull_meV_per_atom": 94, "magnetic_order": "none"}, "run_times": {"this_property": ["Our DFT code, r²SCAN single point with Bader charges (7 atoms, 864 k-points): 50 s on 4 vCPUs (AMD EPYC)."]}}